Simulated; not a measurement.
{"formula": "TiO2", "space_group": "Pbcn", "property": "point defect", "of": {"defect": "O vacancy"}, "method": {"name": "r²SCAN supercell at one k-point, searched from several starting structures in PBEsol, corrected for its size, and set against HSE06's band edges", "program": "VASP 6.6.1, with our DFT code for the band edges and the permittivity, and pydefect 0.10.1 for the correction", "known_error": "Seven anion vacancies' levels were 0.6 eV from measured ones on average; formation energies were 0.5 eV off for Schottky and Frenkel pairs, nearly all in halides, and a like calculation of neutral oxygen vacancies was 0.8 eV off."}, "notes": ["Charges from +2 to 0 were calculated, in a supercell of 96 atoms whose images lie 10.6 Å apart. There, at one mean-value k-point, away from Γ, VASP relaxed five defect structures with PBEsol, and then, with r²SCAN, the best at each charge that the defect held. A relaxation stops, often at its first step in the second functional, once it is predicted to gain under 4 meV more in the first or 8 meV in the second, and that gain is counted. One that runs out of steps may have up to 50 meV left. The size correction (after Kumagai and Oba) uses a static permittivity of 31 to 88 by axis.", "In such a compound of Ti, HSE06's gap may be too wide as well as too narrow, and the levels' depths err with it. The edges' error also passes into the formation energies of charged states, and of those with a shallow or localised carrier.", "The remaining notes are on the crystal's structure and ground state.", "A real form can lie above another if it is made at high pressure or temperature. DFT can also misrank two forms, as r²SCAN puts rutile above anatase, and hcp Co above bcc.", "In a wide-gap oxide of Ti, V, Nb, Ta, Mo or W, the gap in r²SCAN is typically 0 to 15% below the measured edge of absorption, by our tests."], "caution": "Some of these results are doubtful; see the notes after them.", "values": {"host_band_gap_eV": 4.19, "stable_charges": [2, 1, 0], "further_charges_may_be_stable": true, "transition_levels": [{"charges": "+2/+1", "above_valence_band_eV": 3.7, "below_conduction_band_eV": 0.49, "kind": "electron localised at the defect"}, {"charges": "+1/0", "above_valence_band_eV": null, "below_conduction_band_eV": null}], "formation_energy_with_fermi_level_at_valence_band_top_eV": {"+2": -5.2, "+1": -1.5, "0": null}, "formation_energy_with_fermi_level_in_mid_gap_eV": -1.01, "growth_for_these_energies": {"favours_the_defect": "most", "chemical_potentials_from_elements_at_0_K_eV": {"O": -3.87}, "in_equilibrium_with": ["solid Ti₆O₁₁ from the Materials Project"]}, "opposite_growth": {"chemical_potentials_from_elements_at_0_K_eV": {"O": -1.1}, "in_equilibrium_with": ["O₂ gas at 1000 K and 1 bar"], "adds_to_formation_energy_eV": 2.77}, "unpaired_electrons": {"+2": 0, "+1": 1}, "capture_of_a_carrier": {"charge_before": 1, "captures": "hole", "zero_phonon_line_eV": 3.7, "relaxation_energy_eV": 0.65, "mean_phonon_energy_meV": 83, "huang_rhys_factor": 7.7, "classical_barrier_to_nonradiative_capture_eV": 3.62, "emission_peak_if_radiative_eV": 3.06, "emission_width_at_300_K_eV": 0.57}}, "structure": {"cell": {"a": 4.545, "b": 5.513, "c": 4.894}, "sites": [["Ti", "4c", 0, 0.1757, 0.25], ["O", "8d", 0.2289, 0.1182, 0.5808]], "relaxed_in": "r²SCAN", "starting_structure": "a measured one from the Crystallography Open Database"}, "ground_state": {"method": "r²SCAN", "program": "our DFT code", "energy_above_hull_meV_per_atom": 8, "magnetic_order": "none"}, "notes_on_the_results": {"notes": ["Aligned by the mean electrostatic potential, HSE06's valence-band top lies 0.61 eV below r²SCAN's, and its conduction-band bottom 0.56 eV above r²SCAN's, whose gap is 3.02 eV with the supercell's settings. Unless it is said below, a deep level stays put while those edges move, so its depth changes by that edge's shift.", "At the level (+2/+1) the electron is localised on a single Ti (one with 5 O neighbours). Its energy is taken from the orbital that it fills, in the distorted cell with that orbital empty, since r²SCAN would spread it out, and moves with the conduction-band bottom from r²SCAN to HSE06. The level (+1/0) isn't given: a further electron may well be held like the one before it, but this method can't show how deeply. It isn't known whether the defect can turn negative.", "At a charge of +2, its 3 nearest Ti (at first 1.87 to 2.10 Å away) move by 0.2 to 0.4 Å outwards. At a charge of +1 the defect has the localised electron. 60% of its orbital is on one Ti, with 12% on another Ti nearby. The first Ti's 5 bonds to O, of 1.78 to 2.04 Å, lengthen by between 0.02 and 0.09 Å.", "At a charge of +1 the defect can capture a hole from the valence-band top, which frees 3.70 eV. The atoms then move, by 1.2 amu^½ Å in mass-weighted distance, and give 0.65 eV to phonons, so the emission peaks at 3.06 eV. Of that relaxation, 0.26 eV is the correction for the cell's size, mostly for the ions' polarisation beyond it. The motion and its forces are only those within the cell. By the forces that set off that motion, the phonons' mean energy is 83 meV, and so the Huang–Rhys factor is 7.7. That makes the band 0.55 eV wide at half its height in the cold, and 0.57 eV at 300 K. The two states' parabolas cross 3.6 eV up, which is the classical barrier to capture without light. Any error in HSE06's gap passes into these energies. Stiff modes rule the phonons' mean energy, so the Huang–Rhys factor is a lower bound. The hole is taken from its band's edge, though by this method it first traps itself in this crystal, by 0.31 eV, which would lower the zero-phonon line by as much. In our tests in GaN, this method's emission peaks were 0.15 to 0.9 eV too low.", "By this method an electron also traps itself in the perfect crystal, by 0.24 eV, so no more than the rest of its depth binds it to the defect.", "These numbers aren't settled, and are only for information. With the Fermi level at the valence-band top, the formation energy came out at 2.69 eV or less at a charge of 0. A bound isn't a run's energy, but that of the next charge with a weakly bound carrier added.", "O₂ is taken as no richer than at 1000 K and 1 bar, and all else is at 0 K. With the Fermi level less than 2.60 eV above the valence-band top its energy is below zero, so it would form until it had pushed the Fermi level back.", "The remaining notes are on the crystal's structure and ground state.", "The crystal lies 8 meV per atom above another structure of this formula, a measured one (COD 7206075) in space group I4_1/amd."]}, "run_times": {"this_property": ["Our DFT code, r²SCAN single point (12 atoms, 72 k-points): 7 s on 4 vCPUs (AMD EPYC).", "Our DFT code, HSE06 single point with band energies (12 atoms, 54 k-points, bands at 4 k-points): 35 s on 16 vCPUs (AMD EPYC).", "Our DFT code, r²SCAN single point with band energies (12 atoms, 192 k-points, bands at 4 k-points): 8 s on 4 vCPUs (AMD EPYC).", "Our DFT code, r²SCAN DFPT Γ-point phonons, permittivity and Born charges with their ground state (12 atoms, 72 k-points, further k-points of its own for the field's response): 19 s on 16 vCPUs (AMD EPYC).", "pydefect, finite-size charge corrections, 10 runs: 2 to 5 s each on 4 vCPUs (AMD EPYC), summing to 29 s.", "Its runs, timed or not, include those on the perfect crystal, and any on an element, but not those behind its hull of competing phases."]}}